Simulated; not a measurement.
{"formula": "YFe2P2", "space_group": "I4/mmm", "property": "magnetocrystalline anisotropy and orbital moments", "method": {"name": "r²SCAN with spin–orbit coupling, in the projected form, by second variation, summed by tetrahedra", "program": "dft", "known_error": "On 20 ferromagnetic metals in our tests, given their measured structures and orders, it had the measured easy direction for 16 and the anisotropy constant within a factor of two for 10, but another order can reverse its sign. r²SCAN has no unique form for spins that can tilt. On 60 random magnets with small cells, in the DFT code but with smearing, older PAW data and coarser k-meshes, the spin–orbit part in its multicollinear form, which we trust less, differed from the projected form's by a median of 21%, and had the other sign for 6. In the projected form, second variation came within 10% of self-consistent runs for 56 of the 58 of those that had both."}, "notes": ["In the calculated order, spins are opposed in all of the Fe–Fe pairs at 2.70 Å and in none at 3.82 Å. The real crystal's pattern can be another.", "The anisotropy is for 0 K, and includes the dipolar energy. We haven't tested the orbital moments against measurements.", "The remaining notes are on the crystal's structure and ground state.", "r²SCAN puts the magnetic metals Cr, Fe and Co too low in energy beside many of their compounds, so one that has been made can seem unstable, most of all where that element is among its competing phases.", "In square sheets of Fe in tetrahedra, r²SCAN gives moments that are too large, and often a gap. Real crystals with such sheets are mostly metals, with smaller moments or, as in FeSe and LiFeAs, no magnetic order.", "r²SCAN can give a metal moments that are too large, or that the real one lacks, and can choose the wrong order."], "structure": {"cell": {"a": 3.815, "c": 9.559}, "sites": [["Y", "2a", 0, 0, 0], ["Fe", "4d", 0, 0.5, 0.25], ["P", "4e", 0, 0, 0.3658]], "relaxed_in": "r²SCAN", "starting_structure": "a calculated one, made by putting other elements into a structure from the Materials Project or the Crystallography Open Database and relaxing it with the learned potential PET-OMat"}, "values": {"anisotropy_constant_MJ_per_m3": 0.22, "anisotropy_energy_meV_per_magnetic_atom": 0.048, "easy_axis": "c", "direction_is_clear_of_the_k_point_error": true, "orbital_moments_μB": {"spins along c": {"Fe": 0.029}, "spins along a": {"Fe": 0.029}}}, "ground_state": {"method": "r²SCAN", "program": "dft", "energy_above_hull_meV_per_atom": 53, "magnetic_order": "antiferromagnetic"}, "notes_on_the_results": {"notes": ["Spin–orbit coupling is added to the collinear state by second variation. In r²SCAN the spin moments within atomic spheres are Fe ±1.06 μB.", "The easy axis is c. Spins at right angles to it, along a, cost 0.048 meV per magnetic atom more, so K = 0.221 MJ/m³, to within about 0.006 from the k-points and how they are summed.", "In meV per magnetic atom, the energy along a less that along c is made of +0.042 from spin–orbit coupling in second variation with smearing, +0.000 from removing the smearing and +0.006 from the dipolar fields between the atoms (without a sample's shape). Half the change in each element's spin–orbit energy is Y −0.002, Fe +0.041, P +0.002. That splits what two elements cause together equally between them, and would add up to the first part if second order were exact.", "Orbital moments are means over a site's atoms, projected on orthogonalised (Löwdin) atomic orbitals, in second variation, and positive where parallel to the atom's spin.", "The dipolar part is summed over the spin density of the run without spin–orbit coupling. It leaves out each atom's field on itself, taking an atom to be all the points that lie nearest to it. With touching spheres as the atoms, it would be +0.005 meV per magnetic atom, in place of +0.006.", "In its projected form, r²SCAN sees the spin density only along the direction that is being tested, so a tilt of the spins away from that direction has no exchange field.", "The finest k-mesh has 2,304 points. The directions' energies are summed on it by tetrahedra, which have no smearing but converge more slowly with the k-mesh. The density, the spin and orbital moments and the elements' shares have a Gaussian smearing of 0.1 eV. The PAW data and the cutoff, of 561 eV, are the defaults of the DFT code."]}, "run_times": {"this_property": ["r²SCAN single point (10 atoms, 288 k-points, spin-polarised): 29 s on 4 vCPUs (Intel Xeon).", "NumPy and SciPy, dipolar sum over the spin density: 6 s on 4 vCPUs (Intel Xeon).", "r²SCAN single point with force-theorem magnetic anisotropy, continued from the converged state (10 atoms, 288 k-points, 2,304-point k-mesh for the non-self-consistent bands, spin-polarised): 2.9 min on 4 vCPUs (Intel Xeon).", "Together these used 14 vCPU-minutes."]}}